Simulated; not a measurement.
{"formula": "Sc2IrZn", "space_group": "Fm-3m", "property": "Mössbauer parameters", "of": {"nucleus": "193Ir"}, "method": {"name": "r²SCAN", "program": "dft", "known_error": "In our tests its isomer shifts missed 7 measured ones by 0.12 mm/s on average, of a range of 2.5, but none was in an alloy."}, "notes": ["The parameters are for atoms at rest. They are calculated with harder PAW data than usual. Velocities are for the γ ray of 73 keV.", "The isomer shift is against Ir metal, from the density at the nucleus by a straight line that is fitted to the measured shifts of 7 sites. So few sites make the known error itself unsure, and five of them are complex ions, which we calculated in salts of our own choice.", "The values leave out spin–orbit coupling."], "values": {"sites": {"Ir": {"isomer_shift_mm_per_s": 1.89, "quadrupole_splitting_mm_per_s": 0}}}, "structure": {"cell": {"a": 6.52}, "sites": [["Sc", "8c", 0.25, 0.25, 0.25], ["Ir", "4a", 0, 0, 0], ["Zn", "4b", 0.5, 0.5, 0.5]], "relaxed_in": "r²SCAN", "starting_structure": "a calculated one from the Materials Project"}, "ground_state": {"method": "r²SCAN", "program": "dft", "energy_above_hull_meV_per_atom": 6, "magnetic_order": "none"}, "notes_on_the_results": {"notes": ["By Löwdin's projections, Ir's d orbitals hold 8.18 electrons. These counts move charge from anions to cations, so they compare only between sites with like neighbours, and to about 0.03 electron."]}, "run_times": {"this_property": ["r²SCAN single point with electric field gradients, 2 runs (4 atoms, 800 eV cutoff): 25 s (18×18×18 k-mesh) and 53 s (24×24×24 k-mesh) on 4 vCPUs (AMD EPYC).", "r²SCAN single point (4 atoms, 15×15×15 k-mesh): 10 s on 4 vCPUs (AMD EPYC).", "Together these used 5.9 vCPU-minutes."]}}